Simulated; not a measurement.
{"formula": "La3AlO6", "space_group": "Cmc2_1", "property": "relaxed structure and formation energy", "method": {"name": "r²SCAN", "program": "dft", "known_error": "On oxides and halides in our tests, it missed measured formation enthalpies by 0.07 eV per atom and volumes by 1% on average. Its competing phases and elements may have used any of our builds. Put on one zero, their energies agreed within 0.13 meV per atom in nine of ten, but about one magnetic run in fifty ended in another state."}, "notes": ["A learned potential took the relaxation's first steps, and DFT finished it. No distortion of lower symmetry was looked for, except any that an order of spins or orbitals brings, so the crystal may be unstable against one.", "The hull is built from a list of measured and predicted phases of these elements, in the same method. Most of those were relaxed by a learned potential and then loosely by DFT, which in a few left the potential's cell as it was.", "A label such as La1 counts that element's sites, in the structure's order.", "The formation energy is relative to double hcp La, fcc Al and O₂ molecules.", "Our list of phases has no other structure of this formula, so none was compared.", "The relaxed crystal is itself among the listed phases, one from the Materials Project.", "The gap in r²SCAN is typically 20 to 30% too narrow, by our tests."], "structure": {"cell": {"a": 9.367, "b": 11.782, "c": 5.637}, "sites": [["La", "4a", 0, 0.1062, 0], ["La", "8b", 0.1929, 0.3924, 0.0357], ["Al", "4a", 0, 0.307, 0.5763], ["O", "4a", 0, 0.2875, 0.2642], ["O", "4a", 0, 0.4487, 0.6876], ["O", "8b", 0.147, 0.2418, 0.726], ["O", "8b", 0.159, 0.0107, 0.2715]], "relaxed_in": "r²SCAN", "before_relaxation": {"source": "a calculated one from the Materials Project", "space_group": "Cmc2_1", "cell": {"a": 9.355, "b": 11.763, "c": 5.63}, "sites": [["La", "4a", 0, 0.1061, 0], ["La", "8b", 0.1929, 0.3924, 0.0358], ["Al", "4a", 0, 0.3069, 0.5763], ["O", "4a", 0, 0.2876, 0.2641], ["O", "4a", 0, 0.4487, 0.688], ["O", "8b", 0.1471, 0.2416, 0.7262], ["O", "8b", 0.159, 0.0109, 0.2714]]}}, "values": {"formation_energy_eV_per_atom": -3.627, "energy_above_hull_meV_per_atom": 23, "cohesive_energy_eV_per_atom": 6.87, "band_gap_eV": 4.72, "gap_is_direct": true, "least_direct_gap_eV": 4.72, "density_g_per_cm3": 5.76, "volume_Å3_per_atom": 15.55, "magnetic_order": "none", "dimensions_of_bonding": 3, "is_polar": true, "nearest_neighbours_Å": {"Al–O": 1.77, "La–O": 2.33}, "neighbours": {"La1": "7 O at 2.40 to 2.61 Å", "La2": "7 O at 2.33 to 2.75 Å", "Al": "4 O (1 at 1.77, 1 at 1.78 and 2 at 1.79 Å) [AlO₄ tetrahedron, angles 101 to 118°]", "O1 and O3": "1 Al at 1.77 to 1.79 Å and 3 La at 2.43 to 2.61 Å", "O2": "1 Al at 1.78 Å and 4 La (2 at 2.74 and 2 at 2.75 Å)", "O4": "4 La at 2.33 to 2.41 Å"}, "shortest_distances_of_other_pairs_Å": {"La–Al": 3.31, "La–La": 3.61}, "lowest_mixture_of_other_formulas": [{"formula": "La2O3", "space_group": "P-3m1", "share_of_atoms": 0.5, "formation_energy_eV_per_atom": -3.683, "structure_is_from": "the Materials Project"}, {"formula": "LaAlO3", "space_group": "R-3c", "share_of_atoms": 0.5, "formation_energy_eV_per_atom": -3.617, "structure_is_from": "the Materials Project"}], "energy_above_that_mixture_meV_per_atom": 23}, "notes_on_the_results": {"notes": ["Through its 7 O, La1 shares edges with 8 La and 1 Al, and corners with 2 La and 1 Al. Through its 7 O, La2 shares a face with 1 La, edges with 5 La and 1 Al, and corners with 5 La and 3 Al. Through its 4 O, Al shares edges with 3 La, and corners with 7 La.", "No moments survive from a start with parallel spins.", "The band gap is direct, at Γ. The valence bands are as high at the zone-boundary point k = (0, 1, 0), to within 0.01 eV. Here k is in the reciprocal axes of the conventional cell."]}, "run_times": {"relaxation_and_ground_state": ["The learned potential PET-MAD, first guess at the structure, which DFT may not use (20 atoms): 7 s on 4 vCPUs (AMD EPYC).", "r²SCAN single point, 2 runs (20 atoms): 26 s (32 k-points, spin-polarised) and 36 s (120 k-points) on 4 vCPUs.", "r²SCAN relaxation (20 atoms, 32 k-points, 5 steps): 22 s on 4 vCPUs (AMD EPYC).", "r²SCAN single point with band energies (20 atoms, 32 k-points, bands at 56 k-points): 17 s on 16 vCPUs (AMD EPYC).", "r²SCAN single point with band energies (20 atoms, 32 k-points, bands at 8 k-points): 19 s on 4 vCPUs (AMD EPYC).", "Together these used 12 vCPU-minutes."]}}